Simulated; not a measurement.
{"formula": "BaEuAu2As2", "space_group": "P-3m1", "property": "band gap", "method": {"name": "HSE06, without phonons or spin–orbit coupling", "program": "dft", "known_error": "In our tests HSE06 closed several narrow gaps, of up to 0.3 eV, and an optical one of 0.75 eV. A zero can also be false where the real crystal has a lower symmetry."}, "notes": ["The run keeps the crystal's symmetry, so it could miss a gap that needs orbitals or charges to order.", "The remaining notes are on the crystal's structure and ground state.", "r²SCAN can make the volume of a compound of divalent Eu 5% too small."], "caution": "The crystal's structure or ground state is in some doubt; see the notes after the results.", "values": {"band_gap_eV": 0.0}, "structure": {"cell": {"a": 4.5, "c": 8.555}, "sites": [["Ba", "1a", 0, 0, 0], ["Eu", "1b", 0, 0, 0.5], ["Au", "2d", "1/3", "2/3", 0.2741], ["As", "2d", "1/3", "2/3", 0.7355]], "relaxed_in": "r²SCAN+rVV10", "starting_structure": "a calculated one from the Open Quantum Materials Database"}, "ground_state": {"method": "r²SCAN+rVV10", "program": "dft", "energy_above_hull_meV_per_atom": 0, "band_gap_eV": 0.0, "band_gap_with_spin_orbit_eV": 0.0, "magnetic_order": "ferromagnetic", "kind_of_order_is_decided_in_this_method": false}, "notes_on_the_results": {"notes": ["The valence and conduction bands overlap, by at least 0.36 eV.", "Neither spin has a gap at the Fermi level in HSE06.", "The remaining notes are on the crystal's structure and ground state.", "The magnetic order is undecided, since the lowest states are too close to rank with confidence.", "r²SCAN puts europium's filled 4f states too high, which often closes a gap, and then makes its magnetic order unreliable. In that functional the crystal's electrons nearly fill whole bands, so the real one may well be a semiconductor.", "Spin–orbit coupling takes the ground state's density of states at the Fermi level from 0.09 to 0.14 per eV per atom.", "r²SCAN+rVV10 can choose the wrong magnetic order in a metal."]}, "run_times": {"this_property": ["HSE06 single point with band energies, 2 runs (6 atoms, 144 k-points, bands at 5 k-points, spin-polarised): 60 to 68 s each on 16 vCPUs (Intel Xeon).", "PBEsol+U single point, 2 runs (6 atoms, 36 k-points, spin-polarised): 6 s each on 4 vCPUs (Intel Xeon).", "PBEsol+U search for the lowest filling of the orbitals (6 atoms, 36 k-points, spin-polarised, light settings): 13 s on 4 vCPUs (Intel Xeon).", "Together these used 36 vCPU-minutes."]}}